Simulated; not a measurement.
{"material": "amorphous SiO₂/largely crystalline HfO₂ with an oxide layer of 75% Al and 25% Ag", "family": "dipole layers between amorphous silica and largely crystalline hafnia", "design": {"dopant": "Al", "codopant": "Ag", "share": 25}, "added_cations_1e14_per_cm2": {"Ag": 1.81, "Al": 5.44}, "method": "Learned potentials made this structure. NEP89 quenched the two films, and PET-MAD relaxed them, and then, with every mass set to 25 u, melted the middle of the stack at 5000 K, held it at 3200 K for 4.5 ps, cooled it to 1400 K in 9 ps and then to 100 K, and relaxed it. r²SCAN at 500 eV (PAW, Γ point, dipole correction) then relaxed it for up to 12 steps, towards 0.12 eV/Å. Atoms tagged 0 stayed where the potentials put them, and those tagged 2 moved as one body. The undoped stacks' and crystalline oxides' values were calculated beforehand in the DFT code, with the same PAW files. A threshold shift is the vacuum step of a blank, which is the same stack with a layer of HfO₂, less this stack's.", "check_against_measurements": "This method missed its check: for six elements, differences between mean shifts were 0.32 V off, where 0.25 was allowed and predicting no change gives 0.44. That supports a large change's direction, and not its size. The other quantities are unchecked. No measured shift was compared for Ag. Measured with Al alone, in other stacks: +40 mV for each 10¹⁴/cm² (Suarez-Segovia et al., IEEE Electron Device Letters), and +0.12 V for 0.56 nm of its oxide (Zheng et al., IEEE Transactions on Electron Devices, 2022).", "limits": "There is no silicon channel, gate metal or fixed charge, and the layer was put at the interface by hand. The potentials have no explicit long-range electrostatics. PET-MAD's energies favour large dipoles more than r²SCAN's do, so it probably exaggerates differences between layers. The slab's free faces can set its gap. The melt's height is fixed by an assumed volume for each oxide, which the added thickness mostly repeats.", "note": "This is one small glass. Its step scatters from glass to glass by 0.6 to 1.2 V, depending on the layer, so only the mean of many is a prediction. A state's shares are as the DFT code divides it among the atoms, and another division would give other shares.", "zero_of_the_shifts": "The blank only adds HfO₂ to HfO₂, which should shift nothing, yet its vacuum step lies 0.26 ± 0.05 V from that of the stack with no layer, for an unknown cause. So the zero of these shifts is unsure by about that much, and those from the blank were mostly more negative than the measured ones.", "threshold_shift_of_all_cells_V": {"mean": -0.353, "standard_error": 0.078, "cells": 125, "mean_from_the_stack_with_no_layer": -0.095}, "r2SCAN": {"vacuum_step_hafnia_less_silica_eV": 0.85, "slab_gap_eV": 2.193, "highest_filled_state_shares": {"Si": 0.0, "O": 0.5, "Hf": 0.02, "Al": 0.01, "Ag": 0.47}, "lowest_empty_state_shares": {"Si": 0.45, "O": 0.54, "Hf": 0.0, "Al": 0.0, "Ag": 0.0}, "threshold_shift_V": -2.45, "largest_force_left_eV_per_angstrom": 0.067, "dopants": {"Ag": {"effective_coordination_number": 4.05, "oxygen_bond_angstrom": 2.407, "share_of_its_oxygens_on_Si": 0.4, "share_of_its_oxygens_on_Hf": 0.6}, "Al": {"effective_coordination_number": 3.96, "oxygen_bond_angstrom": 1.757, "share_of_its_oxygens_on_Si": 0.29, "share_of_its_oxygens_on_Hf": 0.71}}, "Si_O_Si_bridges": 42, "oxygens_on_one_Si": 11, "O_O_bonds": 0}, "structure_from_the_learned_potentials": {"cell_angstrom": [10.5, 10.5, 28.0], "elements": "Si Si Si Si O Si O O O O O O O O Si O Si O O O O Si Si O Si O Si Si O Si O Si O O Si O O Si Si O Si O O O Si O Si O O O O O O O O Si O O O Si O O O O O O Si O O O Si O O O O Hf Hf Hf O O Hf O Hf O Hf O O Hf O O Hf Hf O O Hf Hf O O Hf Hf O O O O Hf O O Hf O Hf O O Hf O O O O O O O Hf O O O O Hf Hf O O O O O Hf Hf O O O O O O O O Hf Hf Al O O Al O Al O Ag Ag Al Al O O O O O O Al", "tags": "101101010100101010011001100100000010100100011100110111110010110101011110122222222111122111122121111111221112212121212212111211212211122212122222111111111111111111", "positions_angstrom": [[5.128, 10.306, 11.644], [0.029, 0.477, 6.123], [3.721, 2.278, 11.545], [1.326, 1.235, 9.786], [0.359, 4.674, 5.484], [9.276, 2.412, 10.907], [9.82, 3.483, 7.506], [8.949, 0.895, 11.355], [0.684, 6.24, 7.694], [6.533, 0.249, 10.974], [0.181, 1.954, 5.472], [3.672, 9.9, 7.775], [0.175, 7.166, 10.135], [10.15, 7.222, 5.495], [4.313, 4.011, 9.368], [7.643, 7.976, 5.573], [10.12, 6.522, 8.825], [6.54, 6.491, 7.371], [8.519, 3.264, 5.203], [4.15, 10.072, 10.356], [2.567, 10.448, 13.567], [5.299, 6.483, 8.383], [2.772, 0.63, 7.174], [3.755, 1.939, 14.996], [7.999, 10.106, 11.079], [7.267, 3.893, 7.425], [9.726, 9.904, 8.644], [2.348, 4.797, 11.406], [4.418, 3.445, 7.874], [9.18, 8.419, 6.0], [9.658, 9.838, 5.324], [4.358, 3.107, 6.304], [4.987, 6.878, 5.292], [2.139, 1.494, 8.402], [9.479, 5.947, 15.419], [1.559, 10.446, 6.332], [5.275, 8.965, 12.483], [0.732, 6.16, 6.064], [6.57, 6.749, 5.783], [5.087, 7.962, 9.026], [3.713, 6.039, 5.955], [9.44, 8.628, 7.618], [3.912, 6.239, 7.559], [4.743, 2.807, 10.357], [3.86, 9.039, 9.175], [2.48, 6.437, 11.476], [8.556, 4.02, 8.38], [9.779, 0.637, 7.568], [4.608, 1.206, 12.371], [0.589, 9.834, 14.828], [2.232, 6.563, 5.562], [0.165, 2.314, 10.064], [5.368, 5.279, 9.467], [8.026, 8.813, 12.008], [8.33, 3.209, 9.764], [1.58, 9.206, 13.562], [7.074, 5.351, 5.132], [8.817, 5.601, 8.703], [9.166, 3.275, 12.247], [9.993, 3.36, 5.895], [7.931, 5.506, 15.699], [2.391, 1.518, 10.973], [3.708, 4.437, 5.607], [0.567, 10.244, 9.543], [3.584, 1.677, 6.215], [0.88, 4.506, 11.879], [7.146, 3.866, 5.801], [2.814, 4.466, 9.841], [2.488, 8.255, 9.605], [8.454, 9.671, 9.558], [1.648, 7.695, 10.882], [5.812, 2.971, 5.57], [4.181, 2.94, 18.367], [0.674, 6.677, 22.815], [7.677, 6.676, 22.808], [4.177, 0.058, 21.337], [5.926, 2.722, 22.438], [7.676, 0.06, 21.339], [5.926, 4.193, 21.045], [9.428, 6.721, 20.852], [9.425, 2.722, 22.444], [9.414, 3.563, 17.145], [7.612, 4.139, 17.555], [1.812, 2.656, 16.718], [1.92, 1.227, 15.08], [5.927, 6.72, 20.852], [9.427, 4.193, 21.054], [2.381, 6.849, 18.698], [7.717, 8.055, 19.27], [5.72, 5.408, 17.268], [6.171, 5.639, 14.561], [7.677, 5.307, 21.335], [7.672, 3.87, 22.865], [10.186, 6.188, 16.946], [0.677, 5.309, 21.34], [5.709, 1.811, 15.146], [4.349, 8.915, 15.552], [6.355, 8.63, 17.21], [0.366, 8.377, 16.238], [3.958, 9.619, 17.456], [3.319, 3.724, 12.257], [7.197, 3.09, 19.128], [2.423, 1.473, 20.855], [2.425, 9.446, 21.054], [2.546, 1.77, 18.521], [6.485, 6.197, 12.668], [1.016, 2.823, 19.117], [0.674, 0.06, 21.341], [5.928, 1.47, 20.855], [5.996, 6.96, 18.732], [2.422, 6.724, 20.857], [6.507, 2.649, 16.771], [4.176, 5.308, 21.336], [4.173, 8.033, 18.719], [4.178, 6.674, 22.81], [6.089, 3.644, 14.242], [9.425, 9.444, 21.049], [4.177, 3.867, 22.863], [4.114, 0.369, 19.195], [5.927, 9.442, 21.048], [5.974, 1.637, 18.632], [7.422, 0.259, 19.008], [7.811, 5.673, 18.968], [0.676, 1.427, 22.815], [4.249, 5.633, 19.297], [9.524, 7.091, 18.818], [2.426, 2.722, 22.441], [0.941, 2.445, 13.964], [7.675, 9.118, 22.865], [0.673, 9.12, 22.866], [0.635, 5.58, 19.222], [0.778, 8.105, 18.7], [0.701, 4.079, 17.661], [2.425, 7.972, 22.442], [4.177, 9.117, 22.864], [0.676, 3.87, 22.868], [2.254, 0.174, 17.178], [7.676, 1.427, 22.814], [9.25, 8.843, 17.348], [4.175, 1.425, 22.81], [2.426, 4.194, 21.052], [9.426, 1.473, 20.858], [5.926, 7.97, 22.438], [9.425, 7.971, 22.438], [6.112, 9.139, 15.447], [2.382, 7.818, 16.784], [4.242, 6.077, 14.919], [4.214, 4.618, 17.864], [2.584, 5.203, 17.423], [7.732, 9.344, 18.087], [6.696, 7.767, 14.566], [6.943, 4.117, 11.93], [3.147, 4.126, 14.898], [3.344, 7.505, 15.272], [6.704, 7.962, 12.804], [1.191, 8.758, 12.006], [1.994, 7.802, 14.242], [10.256, 4.859, 14.56], [9.751, 7.449, 14.892], [6.616, 0.132, 14.704], [5.242, 0.558, 16.934], [0.058, 3.76, 13.249]]}, "structure_after_r2SCAN": {"cell_angstrom": [10.5, 10.5, 28.0], "elements": "Si Si Si Si O Si O O O O O O O O Si O Si O O O O Si Si O Si O Si Si O Si O Si O O Si O O Si Si O Si O O O Si O Si O O O O O O O O Si O O O Si O O O O O O Si O O O Si O O O O Hf Hf Hf O O Hf O Hf O Hf O O Hf O O Hf Hf O O Hf Hf O O Hf Hf O O O O Hf O O Hf O Hf O O Hf O O O O O O O Hf O O O O Hf Hf O O O O O Hf Hf O O O O O O O O Hf Hf Al O O Al O Al O Ag Ag Al Al O O O O O O Al", "tags": "101101010100101010011001100100000010100100011100110111110010110101011110122222222111122111122121111111221112212121212212111211212211122212122222111111111111111111", "positions_angstrom": [[5.099, 10.327, 11.596], [0.029, 0.477, 6.123], [3.68, 2.301, 11.538], [1.306, 1.232, 9.777], [0.359, 4.674, 5.484], [9.233, 2.413, 10.884], [9.82, 3.483, 7.506], [8.904, 0.908, 11.363], [0.684, 6.24, 7.694], [6.492, 0.27, 10.898], [0.181, 1.954, 5.472], [3.672, 9.9, 7.775], [0.164, 7.186, 10.115], [10.15, 7.222, 5.495], [4.305, 4.026, 9.359], [7.643, 7.976, 5.573], [10.121, 6.507, 8.826], [6.54, 6.491, 7.371], [8.519, 3.264, 5.203], [4.101, 10.103, 10.32], [2.509, 10.485, 13.437], [5.299, 6.483, 8.383], [2.772, 0.63, 7.174], [3.65, 2.002, 14.808], [7.957, 10.13, 11.051], [7.267, 3.893, 7.425], [9.726, 9.904, 8.644], [2.305, 4.822, 11.338], [4.418, 3.445, 7.874], [9.18, 8.419, 6.0], [9.658, 9.838, 5.324], [4.358, 3.107, 6.304], [4.987, 6.878, 5.292], [2.139, 1.494, 8.402], [9.402, 6.032, 15.216], [1.559, 10.446, 6.332], [5.235, 8.95, 12.369], [0.732, 6.16, 6.064], [6.57, 6.749, 5.783], [5.089, 7.969, 9.016], [3.713, 6.039, 5.955], [9.44, 8.628, 7.618], [3.912, 6.239, 7.559], [4.709, 2.821, 10.35], [3.85, 9.033, 9.166], [2.446, 6.456, 11.463], [8.556, 4.02, 8.38], [9.779, 0.637, 7.568], [4.597, 1.228, 12.334], [0.488, 9.908, 14.674], [2.232, 6.563, 5.562], [0.117, 2.283, 10.033], [5.377, 5.275, 9.456], [7.987, 8.826, 11.951], [8.292, 3.171, 9.72], [1.49, 9.272, 13.452], [7.074, 5.351, 5.132], [8.817, 5.601, 8.703], [9.089, 3.324, 12.181], [9.993, 3.36, 5.895], [7.871, 5.533, 15.48], [2.36, 1.54, 10.959], [3.708, 4.437, 5.607], [0.574, 10.233, 9.52], [3.584, 1.677, 6.215], [0.812, 4.516, 11.71], [7.146, 3.866, 5.801], [2.808, 4.515, 9.783], [2.487, 8.232, 9.565], [8.434, 9.716, 9.53], [1.628, 7.713, 10.848], [5.812, 2.971, 5.57], [4.077, 3.01, 18.148], [0.566, 6.749, 22.598], [7.569, 6.749, 22.59], [4.069, 0.13, 21.12], [5.818, 2.795, 22.22], [7.568, 0.132, 21.122], [5.818, 4.265, 20.828], [9.321, 6.794, 20.635], [9.318, 2.794, 22.227], [9.323, 3.625, 16.929], [7.52, 4.184, 17.345], [1.716, 2.735, 16.526], [1.824, 1.279, 14.944], [5.82, 6.793, 20.635], [9.319, 4.266, 20.836], [2.275, 6.911, 18.499], [7.595, 8.133, 19.095], [5.62, 5.471, 17.005], [6.064, 5.675, 14.436], [7.569, 5.38, 21.117], [7.564, 3.942, 22.648], [10.101, 6.277, 16.736], [0.569, 5.382, 21.123], [5.607, 1.834, 14.95], [4.248, 8.967, 15.361], [6.232, 8.685, 17.04], [0.255, 8.432, 16.096], [3.845, 9.675, 17.271], [3.26, 3.76, 12.207], [7.095, 3.162, 18.922], [2.315, 1.546, 20.638], [2.317, 9.518, 20.836], [2.444, 1.846, 18.338], [6.466, 6.206, 12.546], [0.914, 2.906, 18.921], [0.566, 0.132, 21.123], [5.82, 1.542, 20.637], [5.889, 7.029, 18.527], [2.315, 6.797, 20.639], [6.41, 2.698, 16.559], [4.068, 5.381, 21.119], [4.066, 8.101, 18.535], [4.07, 6.747, 22.593], [5.979, 3.681, 14.062], [9.318, 9.517, 20.831], [4.069, 3.94, 22.646], [4.008, 0.442, 18.976], [5.819, 9.515, 20.831], [5.875, 1.71, 18.426], [7.311, 0.332, 18.797], [7.71, 5.754, 18.712], [0.568, 1.5, 22.598], [4.164, 5.693, 19.065], [9.393, 7.168, 18.625], [2.318, 2.794, 22.223], [0.851, 2.474, 13.795], [7.567, 9.191, 22.648], [0.565, 9.192, 22.649], [0.526, 5.661, 19.007], [0.66, 8.178, 18.451], [0.594, 4.152, 17.47], [2.317, 8.045, 22.224], [4.069, 9.189, 22.647], [0.569, 3.942, 22.65], [2.149, 0.248, 16.982], [7.569, 1.5, 22.597], [9.118, 8.908, 17.163], [4.068, 1.498, 22.592], [2.318, 4.267, 20.834], [9.318, 1.546, 20.641], [5.819, 8.043, 22.22], [9.317, 8.044, 22.221], [6.004, 9.197, 15.28], [2.297, 7.899, 16.606], [4.124, 6.135, 14.706], [4.119, 4.683, 17.638], [2.486, 5.278, 17.217], [7.612, 9.408, 17.903], [6.597, 7.786, 14.466], [6.781, 4.02, 11.876], [3.039, 4.193, 14.844], [3.242, 7.559, 15.101], [6.664, 7.958, 12.716], [1.126, 8.822, 11.892], [1.881, 7.849, 14.092], [10.252, 4.962, 14.394], [9.639, 7.54, 14.697], [6.52, 0.16, 14.482], [5.15, 0.595, 16.712], [0.003, 3.82, 13.126]]}, "run_times": ["melt and quench of 2 cells with the learned potential PET-MAD, 64 runs (162 atoms): 2,179 to 6,500 s each on 4 vCPUs (AMD EPYC, Intel Xeon).", "r²SCAN relaxation, 127 runs (162 atoms): 92 to 948 s each on 16 vCPUs (AMD EPYC, Intel Xeon).", "HSE06 single point, 4 runs (162 atoms): 328 to 1,134 s each on 16 vCPUs (AMD EPYC, Intel Xeon)."]}